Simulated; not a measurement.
{"formula": "Ta2CrSi6", "space_group": "C222", "property": "electric field gradients and quadrupole couplings", "method": {"name": "r²SCAN", "program": "dft", "known_error": "In our tests on 74 crystals, none a known magnet or with a U, 83 quadrupole couplings lay typically 10% from the measured ones, but small ones can be far off, and in four salts with nearly degenerate d orbitals Fe's Mössbauer splittings were mostly 1.6 to 3 times too large."}, "notes": ["The gradients are for atoms at rest. Vzz is the tensor's principal value of largest size. A coupling is the size of eQVzz/h, for the isotope's tabulated quadrupole moment Q (Stone, IAEA, INDC(NDS)-0833, 2021). A site's number counts its element's sites in the structure's order.", "Spin–orbit coupling is left out, which can move the gradients at and beside Ta. In our tests it moved some heavy elements' by next to nothing, and Bi's in Bi₂Se₃ by over half.", "The gradients are those of the magnetic state, whose order, uneven filling of the orbitals or slight distortion can give a site a gradient or an asymmetry that the structure's symmetry forbids. Where it makes a site's atoms differ, the largest is given. An NQR line leaves out the hyperfine field of that order, which would split it.", "The remaining notes are on the crystal's structure and ground state.", "r²SCAN puts the magnetic metals Cr, Fe and Co too low in energy beside many of their compounds, so one that has been made can seem unstable, most of all where that element is among its competing phases.", "r²SCAN can give a metal moments that are too large, or that the real one lacks, and can choose the wrong order."], "caution": "Some of these results are doubtful; see the notes after them.", "values": {"sites": {"Ta": {"Vzz_1e21_V_per_m2": -7.95, "asymmetry": 0.4, "isotope": "181Ta", "quadrupole_coupling_size_MHz": 609, "highest_NQR_line_MHz": 128}, "Cr": {"Vzz_1e21_V_per_m2": 1.61, "asymmetry": 0.08, "Vzz_axis": "along b", "isotope": "53Cr", "quadrupole_coupling_size_MHz": 5.83, "highest_NQR_line_MHz": 2.92}, "Si1": {"Vzz_1e21_V_per_m2": -4.04, "asymmetry": 0.07}, "Si2": {"Vzz_1e21_V_per_m2": 1.58, "asymmetry": 0.83}}}, "structure": {"cell": {"a": 4.634, "b": 8.21, "c": 6.481}, "sites": [["Ta", "4k", 0.25, 0.25, 0.6671], ["Cr", "2a", 0, 0, 0], ["Si", "4g", 0, 0.3441, 0], ["Si", "8l", 0.2455, 0.4222, 0.3274]], "relaxed_in": "r²SCAN", "starting_structure": "a calculated one from the Alexandria database"}, "ground_state": {"method": "r²SCAN", "program": "dft", "energy_above_hull_meV_per_atom": 66, "magnetic_order": "antiferromagnetic"}, "notes_on_the_results": {"notes": ["By Löwdin's projections, Cr's d orbitals hold 5.40 electrons, and dxy + dx²−y² − (dxz + dyz)/2 − dz² is +0.10, with z along the axis of Vzz. These counts move charge from anions to cations, so they compare only between sites with like neighbours, and to about 0.03 electron. A positive imbalance makes Vzz more positive, but uneven p orbitals, which aren't counted, often outweigh it.", "At Ta, Si1 and Si2, a coarser mesh of k-points may change the gradient by up to a quarter, or by 0.04 × 10²¹ V/m² where it is small.", "Where the asymmetry is near 1, Vzz's sign and axis say little."]}, "run_times": {"this_property": ["r²SCAN single point with electric field gradients, 2 runs (18 atoms, spin-polarised): 60 s (384 k-points) and 1.9 min (864 k-points) on 16 vCPUs (AMD EPYC).", "r²SCAN single point (18 atoms, 384 k-points, spin-polarised): 95 s on 16 vCPUs (AMD EPYC).", "Together these used 72 vCPU-minutes."]}}